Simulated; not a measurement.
{"formula": "WMo2Te2Se4", "space_group": "P3m1", "property": "Bader charges", "method": {"name": "r²SCAN+rVV10, with Bader's analysis of the density", "program": "our DFT code", "known_error": "In our tests on over 100 crystals, our DFT code's and VASP's mean charges of an element differed by 0.01 e in the median, and by about 0.3 e at most, in perchlorates, where our DFT code's match a calculation with all the electrons."}, "notes": ["A Bader charge is not an oxidation state: in a salt it's usually smaller, and in an alloy it also counts how the atoms share the space.", "Our own script averages the atoms' charges, and gives any maximum of the density on a bond between two like atoms of a non-metal or metalloid to those atoms.", "The values leave out spin–orbit coupling.", "The remaining notes are on the crystal's structure and ground state.", "The ground state's two gaps alone don't show whether spin–orbit coupling has inverted the bands.", "Without spin–orbit coupling, a narrow gap in r²SCAN+rVV10 of a compound of Sb, Te, Hg or Tl can be too wide as well as too narrow.", "With spin–orbit coupling a gap in r²SCAN+rVV10 is usually too narrow, unless the bands are inverted, so it needn't be nearer the real one than the gap without."], "caution": "The crystal's structure or ground state is in some doubt; see the notes after the results.", "structure": {"cell": {"a": 3.379, "c": 20.844}, "sites": [["W", "1a", 0, 0, 0], ["Mo", "1a", 0, 0, 0.3601], ["Mo", "1b", "1/3", "2/3", 0.671], ["Te", "1b", "1/3", "2/3", 0.0894], ["Te", "1b", "1/3", "2/3", 0.9105], ["Se", "1a", 0, 0, 0.5926], ["Se", "1a", 0, 0, 0.7494], ["Se", "1b", "1/3", "2/3", 0.2818], ["Se", "1b", "1/3", "2/3", 0.4385]], "relaxed_in": "r²SCAN+rVV10", "starting_structure": "a calculated one from the Alexandria database"}, "values": {"mean_charges_e": {"W": 0.68, "Mo": 1.09, "Te": -0.33, "Se": -0.55}, "mean_basin_volumes_Å3": {"W": 16.0, "Mo": 14.2, "Te": 29.6, "Se": 25.6}}, "ground_state": {"method": "r²SCAN+rVV10", "program": "our DFT code", "energy_above_hull_meV_per_atom": 65, "magnetic_order": "none"}, "notes_on_the_results": {"notes": ["The remaining notes are on the crystal's structure and ground state.", "Another structure of this formula, one from the Materials Project in space group P3m1 too but with its atoms arranged differently, lies 9 meV per atom below the crystal."]}, "run_times": {"this_property": ["Our DFT code, r²SCAN+rVV10 single point with Bader charges (9 atoms, 242 k-points): 28 s on 4 vCPUs (AMD EPYC)."]}}